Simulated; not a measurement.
{"formula": "CeNi9In2", "space_group": "P4/mbm", "property": "magnetic moments under pressure", "method": {"name": "r²SCAN, from cells of slightly less and more volume with the shape and atoms relaxed, at 0 K", "program": "dft", "known_error": "In our tests of r²SCAN on three strongly magnetic metals, the net moment's fall with pressure was within 12% of the measured one in two of them, but three times too small in YFe₂, and in 29 crystals whose d ln m/d ln V was 1 or more, another meta-GGA found no magnetic order in half, and typically differed by a factor of two in the rest."}, "notes": ["The remaining notes are on the crystal's structure and ground state.", "A real form can lie above another if it is made at high pressure or temperature. DFT can also misrank two forms, as r²SCAN puts rutile above anatase, and hcp Co above bcc.", "r²SCAN leaves the 4f electron of trivalent Ce at the Fermi level, which can make an insulator a metal. A partly filled 4f shell has several states in r²SCAN, and a calculation can end in one that is up to 0.1 eV per atom above the lowest.", "r²SCAN can give a metal moments that are too large, or that the real one lacks, and can choose the wrong order."], "caution": "The crystal's structure or ground state is in some doubt; see the notes after the results.", "values": {"log_moment_slope_with_log_volume": 2.2, "hydrostatic_bulk_modulus_GPa": 156}, "structure": {"cell": {"a": 8.172, "c": 4.846}, "sites": [["Ce", "2a", 0, 0, 0], ["Ni", "2c", 0, 0.5, 0.5], ["Ni", "8j", 0.065, 0.2062, 0.5], ["Ni", "8k", 0.1765, 0.6765, 0.2526], ["In", "4g", 0.3765, 0.8765, 0]], "relaxed_in": "r²SCAN", "starting_structure": "a calculated one from the Materials Project"}, "ground_state": {"method": "r²SCAN", "program": "dft", "energy_above_hull_meV_per_atom": 19, "magnetic_order": "antiferromagnetic"}, "notes_on_the_results": {"notes": ["With 2% less and more volume (steps of 0.02 in ln V), and the shape and atoms relaxed, in the same magnetic order, the pressure changes by +3.28 and −2.98 GPa, which is a bulk modulus of 156 GPa. Each 1% of volume changes a by 0.31% and c by 0.38%.", "The integral of the spin density's size, which is 0.46 μB per atom, changes by −4.48% when squeezed and by +4.32% when stretched, so d ln m/d ln V is 2.20.", "The remaining notes are on the crystal's structure and ground state.", "Another structure of this formula, one from Alexandria in space group R-3m, lies 6 meV per atom below the crystal."]}, "run_times": {"this_property": ["r²SCAN relaxation in a fixed cell, 5 runs (48 atoms, 150 k-points, spin-polarised): from 2.9 min (1 step) to 19 min (4 steps) on 16 vCPUs, summing to 50 min."]}}